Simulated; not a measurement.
{"subject": "A step of wet etching: the Si–Ge bond of SiH₂(GeH₃)–GeH₃, attacked in water by OH⁻, with 4 further water molecules", "context": "The cluster is a free molecule that stands for one site of SiGe, with no lattice to hold it. The etchant is met in TMAH, KOH and ammonia baths. Clusters and etchants are crossed systematically, so this needn't be a workable etch, and one step's rate isn't a film's etch rate.", "cluster_smiles": "[GeH3][SiH2:1][GeH3:2]", "etchant_smiles": "[OH-:3]", "numbered_atoms": "1 is the centre, 2 leaves it, and 3 or an atom like it attacks. Protons on N, O, S and halogens are free to move, so the names are of the starting forms.", "total_charge": -1, "method": {"search": "A learned potential (OrbMol-v2), with a correction for the solvent that we fitted to DFT, searched at random for the complexes, intermediates and saddles, with protons passing directly or by way of the other molecules. It kept only paths on which the named etchant breaks the named bond, though a water may bind the centre too, and which leave the cluster's other bonds whole. So an attack by another of the molecules, on another bond or on a capping group may be faster. Most of that search ran on a quicker network that we taught to copy the potential, which then refined the lowest. All structures are closed shells, so no path by way of radicals, or of the solid's own electrons and holes, was searched.", "structures_and_vibrations": "B3LYP-D4 in PySCF, in a C-PCM continuum of water with SMD's radii (but at least 2 Å for metals), then converged the lowest candidates, followed each saddle downhill to both its ends by relaxations in short steps, and gave the vibrations, by differences of its forces. Its basis is def2-SVP on H to F, and def2-TZVP on heavier atoms without the main groups' f functions, with diffuse functions on N, chalcogens and halogens. Every structure, vibration and energy here is from DFT or beyond. ", "energies": "Final energies are single points by PySCF, in the def2-TZVPD basis with density fitting, in SMD's continuum of water at 25 °C, with SMD18's radii for Br and I and at least 2 Å for each metal. Elements past Kr have def2's scalar-relativistic core potentials, and there is no other relativity, no spin–orbit coupling and no counterpoise correction. The second continuum is C-PCM, with 1.2 times the van der Waals radii (1.32 Å for H, and at least 2.4 Å for metals) and no surface tensions. The values in a vacuum are on the same structures. There most ions with two or more negative charges don't bind their last electrons, which only the basis holds in. CCSD(T) is a composite estimate of its basis limit in a vacuum, with ωB97M-V's solvation energy added: Hartree–Fock in quadruple zeta, MP2's correlation extrapolated from triple and quadruple zeta (both by PySCF), and Psi4's DLPNO-CCSD(T) less its local MP2 in triple zeta, with its normal cut-offs, but for a tight one on pairs and looser ones on triples. The bases are jun-cc-pV(n+d)Z for H, B to F and Al to Cl, cc-pwCVnZ for the d block, and aug-cc-pwCVnZ less its highest diffuse shell for the heavier p block, with core potentials from Cu on. The d block's outer cores and the heavier p block's d shells are correlated, and other cores are frozen. On 14 small reactions of ours, the local approximation was 0.014 eV (0.6% of their mean size) from canonical CCSD(T) on average, and at most 0.04 eV (3%), and bound every complex a little too weakly.", "charges_and_bond_orders": "Charges, Wiberg's bond orders (both in intrinsic atomic orbitals) and frontier levels are ωB97M-V's in SMD. Atoms are numbered by their lines in that point's own structure, and angles are in degrees.", "free_energies": "A free energy adds to each method's energy the zero-point and thermal terms of a rigid rotor and harmonic oscillator, with Grimme's free-rotor entropy for soft modes, at 1 mol/L. Each state is the lowest arrangement that was found for it, with no symmetry number or entropy of conformers, so values are for one bond. Changes of conformer and of hydrogen bonds, the moves of protons away from an intermediate's centre or within the reactants' and products' complexes, and a metal's uptake of water are all taken to be fast.", "barriers_and_rates": "The barrier is the largest rise in free energy along the path, from the separate reactants, their complex, or any intermediate that is reached before that rise's top. B3LYP-D4, with estimated thermal terms, judges which minima off the path are so reached. But where such a minimum seemed deep enough to raise the barrier, and its way in lay within about 30 kJ/mol of that top, ωB97M-V at 25 °C settles it for all methods. Every method's barrier is along the path that is lowest by ωB97M-V, which needn't be its own lowest. Rates are Eyring's, with no tunnelling or recrossing. The continuum is that of pure water at 25 °C at every temperature, which is a rough stand-in for a hot or concentrated bath, and its own entropy is counted in the energy. Bringing molecules together costs a gas's entropy here, so a barrier from the separate reactants probably grows too fast with temperature, by roughly 15 kJ/mol in 100 K, and these rates give no reliable activation energy."}, "known_errors": "These calculations missed their check against measurements, in every method. On 31 measured rates of molecules in water, ωB97M-V's barriers are 13 kJ/mol (17%) off on average, which is over a hundredfold in rate. It orders 49 of 53 clearly different pairs of molecules' rates rightly, but its differences are about as far off as the measured ones are large. Against 19 etch rates of Si, Ge and their compounds, each taken as one site's barrier, it's 27 kJ/mol (30%) off, and orders only 16 of 21 clear pairs rightly, so it doesn't predict selectivities. Its 22 activation energies are 30 kJ/mol (51%) too low on average. No molecule tested an oxidation, fluoride's attack on Si, or any bond of Si or Ge but Si–O, and nothing tested HfO₂, ZrO₂, a low-k film or any III–V compound but AlN. For bonds of Ge, ωB97M-V rightly makes SiGe slower than Si in TMAH, but with a barrier 40 kJ/mol (46%) too high. That of Ge in H₂O₂ is 57 (83%) too high, which wrongly makes it slower than Si there, though it really etches far faster. Water's own path also runs in such a bath, so a barrier above water's doesn't mean that this etchant slows the step. In our own tests, three new searches in place of the one, with an earlier and less thorough way of following them up, moved 102 barriers by 4 kJ/mol (6%) on average, 13 of them by over 10, and by at most 26. Converging and vibrating the structures again in a triple-zeta basis on every atom moved 21 smaller cases' barriers by 1.2 kJ/mol (1.4%) on average, and by at most 4. The forces leave out the grid's response. Adding it, on a finer grid, moved 34 structures' free energies by 0.3 kJ/mol on average (0.4% of a typical barrier), and by at most 3.", "separate_reactants": {"about": "The zero of every level is the cluster alone at 1 mol/L, and the etchant together with its waters at 1 mol/L, each in the continuum. The etchant's waters are arranged as in a further search, for forms with fewer hydrogen bonds, whose softer vibrations lower the free energy. ", "cluster": {"centre": "Si2", "centre's_charge": 0.28, "centre's_neighbours": [{"atoms": "Si2–Ge3", "group": "GeH₃, which leaves", "length_ang": 2.39, "bond_order": 1.0, "charge": 0.23}, {"atoms": "Si2–Ge1", "group": "GeH₃", "length_ang": 2.391, "bond_order": 1.0, "charge": 0.23, "angle_from_the_leaving_atom": 111}, {"atoms": "Si2–H7", "group": "H", "length_ang": 1.488, "bond_order": 0.96, "charge": -0.12, "angle_from_the_leaving_atom": 110}, {"atoms": "Si2–H8", "group": "H", "length_ang": 1.488, "bond_order": 0.96, "charge": -0.12, "angle_from_the_leaving_atom": 109}], "highest_filled_eV": -9.557, "lowest_empty_eV": 1.316}, "etchant_with_its_waters": {"molecules": "OH⁻ + 4 H₂O", "highest_filled_eV": -9.997}}, "mechanism": "associative: the centre takes a new group, and the bond breaks afterwards", "lowest_path_found": [{"point": "the reactants' complex", "molecules": "Ge₂SiH₈ + OH⁻ + 4 H₂O", "free_energy_at_25_C_kJ_per_mol": {"ωB97M-V": 35.6, "PBE0-D3(BJ)": 33.5, "r²SCAN-D4": 34.4, "LC-ωPBE-D3(BJ)": 36.8, "ωB97M-V in C-PCM": 40.7}, "energy_without_thermal_terms_by_ωB97M-V_kJ_per_mol": -23.0, "centre": "Si2", "centre's_charge": 0.28, "centre's_neighbours": [{"atoms": "Si2–Ge3", "group": "GeH₃, which leaves", "length_ang": 2.39, "bond_order": 1.0, "charge": 0.23}, {"atoms": "Si2–Ge1", "group": "GeH₃", "length_ang": 2.389, "bond_order": 1.0, "charge": 0.23, "angle_from_the_leaving_atom": 111}, {"atoms": "Si2–H12", "group": "H", "length_ang": 1.487, "bond_order": 0.96, "charge": -0.12, "angle_from_the_leaving_atom": 110}, {"atoms": "Si2–H13", "group": "H", "length_ang": 1.489, "bond_order": 0.96, "charge": -0.12, "angle_from_the_leaving_atom": 109}]}, {"point": "saddle 1", "what": "Between the two ends of its descents, Si2–O4 forms.", "unstable_mode_per_cm": "115i", "that_mode_mostly_changes": ["Si2–O4"], "free_energy_at_25_C_kJ_per_mol": {"ωB97M-V": 57.3, "PBE0-D3(BJ)": 57.7, "r²SCAN-D4": 57.9, "LC-ωPBE-D3(BJ)": 62.9, "ωB97M-V in C-PCM": 47.5}, "energy_without_thermal_terms_by_ωB97M-V_kJ_per_mol": -11.7, "centre": "Si2", "centre's_charge": 0.37, "centre's_neighbours": [{"atoms": "Si2–Ge3", "group": "GeH₃, which leaves", "length_ang": 2.386, "bond_order": 0.98, "charge": 0.21}, {"atoms": "Si2–Ge1", "group": "GeH₃", "length_ang": 2.386, "bond_order": 0.98, "charge": 0.21, "angle_from_the_leaving_atom": 115}, {"atoms": "Si2–O4", "group": "OH", "length_ang": 2.322, "bond_order": 0.17, "charge": -0.9, "hydrogen_bonds_accepted": 2, "angle_from_the_leaving_atom": 83}, {"atoms": "Si2–H12", "group": "H", "length_ang": 1.483, "bond_order": 0.94, "charge": -0.14, "angle_from_the_leaving_atom": 119}, {"atoms": "Si2–H13", "group": "H", "length_ang": 1.529, "bond_order": 0.84, "charge": -0.23, "angle_from_the_leaving_atom": 99}]}, {"point": "intermediate 1", "what": "an adduct", "molecules": "Ge₂SiH₉O⁻ + 4 H₂O", "free_energy_at_25_C_kJ_per_mol": {"ωB97M-V": 31.5, "PBE0-D3(BJ)": 34.3, "r²SCAN-D4": 34.8, "LC-ωPBE-D3(BJ)": 46.3, "ωB97M-V in C-PCM": 21.4}, "energy_without_thermal_terms_by_ωB97M-V_kJ_per_mol": -36.2, "centre": "Si2", "centre's_charge": 0.65, "centre's_neighbours": [{"atoms": "Si2–Ge3", "group": "GeH₃, which leaves", "length_ang": 2.674, "bond_order": 0.62, "charge": -0.09}, {"atoms": "Si2–Ge1", "group": "GeH₃", "length_ang": 2.391, "bond_order": 0.95, "charge": 0.16, "angle_from_the_leaving_atom": 87}, {"atoms": "Si2–O4", "group": "OH", "length_ang": 1.82, "bond_order": 0.45, "charge": -0.88, "hydrogen_bonds_accepted": 2, "angle_from_the_leaving_atom": 175}, {"atoms": "Si2–H12", "group": "H", "length_ang": 1.49, "bond_order": 0.9, "charge": -0.17, "angle_from_the_leaving_atom": 85}, {"atoms": "Si2–H13", "group": "H", "length_ang": 1.484, "bond_order": 0.9, "charge": -0.17, "angle_from_the_leaving_atom": 85}]}, {"point": "held point 1", "what": "No lower saddle was found for this part, in which Si2–Ge3 breaks. In its place this is the structure relaxed with Si2–Ge3 held apart, from which DFT falls to the bonded side when it's let go.", "force_left_on_that_bond_eV_per_ang": 0.11, "free_energy_at_25_C_kJ_per_mol": {"ωB97M-V": 36.1, "PBE0-D3(BJ)": 51.0, "r²SCAN-D4": 50.1, "LC-ωPBE-D3(BJ)": 61.7, "ωB97M-V in C-PCM": 35.6}, "energy_without_thermal_terms_by_ωB97M-V_kJ_per_mol": -25.4, "centre": "Si2", "centre's_charge": 0.85, "centre's_neighbours": [{"atoms": "Si2–Ge3", "group": "GeH₃, which leaves", "length_ang": 3.906, "bond_order": 0.08, "charge": -0.45}, {"atoms": "Si2–Ge1", "group": "GeH₃", "length_ang": 2.394, "bond_order": 0.96, "charge": 0.17, "angle_from_the_leaving_atom": 70}, {"atoms": "Si2–O4", "group": "OH", "length_ang": 1.698, "bond_order": 0.68, "charge": -0.86, "hydrogen_bonds_accepted": 2, "angle_from_the_leaving_atom": 172}, {"atoms": "Si2–H12", "group": "H", "length_ang": 1.483, "bond_order": 0.93, "charge": -0.15, "angle_from_the_leaving_atom": 79}, {"atoms": "Si2–H13", "group": "H", "length_ang": 1.477, "bond_order": 0.93, "charge": -0.15, "angle_from_the_leaving_atom": 71}]}, {"point": "intermediate 2", "what": "an intermediate with the bond broken and a new group on the centre", "molecules": "GeSiH₆O + GeH₃⁻ + 4 H₂O", "free_energy_at_25_C_kJ_per_mol": {"ωB97M-V": 19.1, "PBE0-D3(BJ)": 25.9, "r²SCAN-D4": 23.3, "LC-ωPBE-D3(BJ)": 43.7, "ωB97M-V in C-PCM": 12.7}, "energy_without_thermal_terms_by_ωB97M-V_kJ_per_mol": -52.2, "centre": "Si2", "centre's_charge": 0.88, "centre's_neighbours": [{"atoms": "Si2–Ge3", "group": "GeH₃, which leaves", "length_ang": 4.239, "bond_order": 0, "charge": -0.36}, {"atoms": "Si2–Ge1", "group": "GeH₃", "length_ang": 2.393, "bond_order": 0.96, "charge": 0.17, "angle_from_the_leaving_atom": 70}, {"atoms": "Si2–O7", "group": "OH", "length_ang": 1.664, "bond_order": 0.75, "charge": -0.9, "hydrogen_bonds_accepted": 1, "angle_from_the_leaving_atom": 45}, {"atoms": "Si2–H12", "group": "H", "length_ang": 1.489, "bond_order": 0.9, "charge": -0.17, "angle_from_the_leaving_atom": 113}, {"atoms": "Si2–H13", "group": "H", "length_ang": 1.485, "bond_order": 0.92, "charge": -0.16, "angle_from_the_leaving_atom": 137}]}, {"point": "saddle 2", "what": "Between the two ends of its descents, H18 moves from O5 to Ge3.", "unstable_mode_per_cm": "1316i", "that_mode_mostly_changes": ["O5–H18", "Ge3–H18"], "free_energy_at_25_C_kJ_per_mol": {"ωB97M-V": 31.1, "PBE0-D3(BJ)": 31.9, "r²SCAN-D4": 22.1, "LC-ωPBE-D3(BJ)": 47.2, "ωB97M-V in C-PCM": 18.5}, "energy_without_thermal_terms_by_ωB97M-V_kJ_per_mol": -18.7, "centre": "Si2", "centre's_charge": 0.89, "centre's_neighbours": [{"atoms": "Si2–Ge3", "group": "GeH₃, which leaves", "length_ang": 4.153, "bond_order": 0, "charge": -0.1}, {"atoms": "Si2–Ge1", "group": "GeH₃", "length_ang": 2.393, "bond_order": 0.95, "charge": 0.17, "angle_from_the_leaving_atom": 133}, {"atoms": "Si2–O5", "group": "OH", "length_ang": 1.642, "bond_order": 0.81, "charge": -0.94, "hydrogen_bonds_accepted": 2, "angle_from_the_leaving_atom": 40}, {"atoms": "Si2–H12", "group": "H", "length_ang": 1.492, "bond_order": 0.9, "charge": -0.18, "angle_from_the_leaving_atom": 71}, {"atoms": "Si2–H13", "group": "H", "length_ang": 1.492, "bond_order": 0.9, "charge": -0.19, "angle_from_the_leaving_atom": 117}], "other_changing_bonds": [{"atoms": "Ge3–H18", "length_ang": 1.838, "bond_order": 0.56}, {"atoms": "O5–H18", "length_ang": 1.252, "bond_order": 0.37}]}, {"point": "the products' complex", "molecules": "GeSiH₅O⁻ + GeH₄ + 4 H₂O", "free_energy_at_25_C_kJ_per_mol": {"ωB97M-V": -55.5, "PBE0-D3(BJ)": -40.4, "r²SCAN-D4": -50.7, "LC-ωPBE-D3(BJ)": -46.9, "ωB97M-V in C-PCM": -57.5}, "energy_without_thermal_terms_by_ωB97M-V_kJ_per_mol": -108.1, "centre": "Si2", "centre's_charge": 0.91, "centre's_neighbours": [{"atoms": "Si2–Ge3", "group": "GeH₄, which leaves", "length_ang": 4.425, "bond_order": 0, "charge": 0.38}, {"atoms": "Si2–Ge1", "group": "GeH₃", "length_ang": 2.403, "bond_order": 0.92, "charge": 0.13}, {"atoms": "Si2–O5", "group": "O", "length_ang": 1.612, "bond_order": 0.9, "charge": -1.03, "hydrogen_bonds_accepted": 3}, {"atoms": "Si2–H12", "group": "H", "length_ang": 1.497, "bond_order": 0.88, "charge": -0.2}, {"atoms": "Si2–H13", "group": "H", "length_ang": 1.499, "bond_order": 0.88, "charge": -0.2}], "imaginary_modes_counted_as_real_per_cm": ["42i"]}], "barrier": {"at_25_C_kJ_per_mol": {"ωB97M-V": 57.3, "PBE0-D3(BJ)": 57.7, "r²SCAN-D4": 57.9, "LC-ωPBE-D3(BJ)": 62.9, "ωB97M-V in C-PCM": 47.5}, "range_over_the_methods_kJ_per_mol": 15.4, "that_range_as_percent_of_ωB97M-V's_barrier": 27, "by_ωB97M-V_it_runs": "from the separate reactants to saddle 1", "its_parts_by_ωB97M-V_kJ_per_mol": {"energy_in_a_vacuum": -64.4, "the_continuum": 52.7, "zero_point_energy": 11.5, "thermal_enthalpy": -4.1, "minus_T_times_entropy": 61.6}, "the_same_rise_by_the_structures'_B3LYP-D4_kJ_per_mol": 65.8}, "rates": [{"celsius": 25, "barrier_by_ωB97M-V_kJ_per_mol": 57.3, "log10_of_the_rate_per_second_with_1_mol_per_L_of_etchant": {"ωB97M-V": 2.8, "PBE0-D3(BJ)": 2.7, "r²SCAN-D4": 2.6, "LC-ωPBE-D3(BJ)": 1.8, "ωB97M-V in C-PCM": 4.5}, "log10_of_the_dilute_rate_constant_from_the_separate_reactants_by_ωB97M-V_L_per_mol_s": 2.8}, {"celsius": 80, "barrier_by_ωB97M-V_kJ_per_mol": 68.5, "log10_of_the_rate_per_second_with_1_mol_per_L_of_etchant": {"ωB97M-V": 2.7, "PBE0-D3(BJ)": 2.7, "r²SCAN-D4": 2.6, "LC-ωPBE-D3(BJ)": 1.9, "ωB97M-V in C-PCM": 4.2}}], "another_path": {"mechanism": "direct: no adduct of the new group was found to lie on the path", "points": ["the reactants' complex", {"point": "saddle 3", "what": "Between the two ends of its descents, Si2–O7 forms and Si2–Ge3 breaks.", "unstable_mode_per_cm": "102i", "that_mode_mostly_changes": ["Si2–O7"], "free_energy_at_25_C_kJ_per_mol": {"ωB97M-V": 62.9, "PBE0-D3(BJ)": 63.6, "r²SCAN-D4": 61.6, "LC-ωPBE-D3(BJ)": 67.3, "ωB97M-V in C-PCM": 55.6}, "energy_without_thermal_terms_by_ωB97M-V_kJ_per_mol": 8.8, "centre": "Si2", "centre's_charge": 0.39, "centre's_neighbours": [{"atoms": "Si2–Ge3", "group": "GeH₃, which leaves", "length_ang": 2.429, "bond_order": 0.91, "charge": 0.14}, {"atoms": "Si2–Ge1", "group": "GeH₃", "length_ang": 2.383, "bond_order": 0.99, "charge": 0.22, "angle_from_the_leaving_atom": 103}, {"atoms": "Si2–O7", "group": "OH", "length_ang": 2.541, "bond_order": 0.12, "charge": -0.92, "hydrogen_bonds_accepted": 2, "angle_from_the_leaving_atom": 176}, {"atoms": "Si2–H12", "group": "H", "length_ang": 1.481, "bond_order": 0.95, "charge": -0.13, "angle_from_the_leaving_atom": 102}, {"atoms": "Si2–H13", "group": "H", "length_ang": 1.481, "bond_order": 0.95, "charge": -0.13, "angle_from_the_leaving_atom": 102}]}, "intermediate 2", "saddle 2", "the products' complex"], "barrier_at_25_C_kJ_per_mol": {"ωB97M-V": 62.9, "PBE0-D3(BJ)": 63.6, "r²SCAN-D4": 61.6, "LC-ωPBE-D3(BJ)": 67.3, "ωB97M-V in C-PCM": 55.6}}, "net_reaction": {"about": "That bond's reaction with the neutral reagent, between separate molecules in the continuum with no explicit water, each at 1 mol/L but for water, which is pure. Against eight measured equilibria, ωB97M-V's net reactions are 28 kJ/mol (109%) too favourable for the four in which HF replaces a borate's OH, and 6 (47%) off on average for the rest.", "smiles": "O + [GeH3][SiH2][GeH3] >> O[SiH2][GeH3] + [GeH4]", "free_energy_at_25_C_kJ_per_mol": {"ωB97M-V": -59.7, "PBE0-D3(BJ)": -43.1, "r²SCAN-D4": -55.2, "LC-ωPBE-D3(BJ)": -50.8, "CCSD(T)": -54.7, "ωB97M-V in C-PCM": -63.8}, "energy_without_thermal_terms_by_ωB97M-V_kJ_per_mol": -42.2}, "starts_in_the_search": 8704, "series": ["Si–GeH₃, with H or GeH₃ on the centre, in which what changes is the number of GeH₃ groups on the centre", "Si(GeH₃)–GeH₃, with H or OH on the centre, in which what changes is the number of OH groups on the centre", "Si(GeH₃)–GeH₃, with H or F on the centre, in which what changes is the number of F groups on the centre", "MH₂ with two M′H₃ groups, one of which leaves, in which what changes is the elements M and M′", "SiH₂(GeH₃)–GeH₃ with each etchant"], "structures_ang": {"the separate cluster": ["Ge -1.961 -0.333 0.190", "Si 0.163 0.576 0.803", "Ge 1.845 -0.081 -0.761", "H -2.370 0.162 -1.212", "H -1.897 -1.874 0.157", "H -3.062 0.081 1.189", "H 0.534 0.108 2.167", "H 0.075 2.062 0.844", "H 1.973 -1.617 -0.805", "H 3.225 0.506 -0.394", "H 1.476 0.410 -2.177"], "the reactants' complex": ["Ge -0.216 -2.138 0.998", "Si -2.332 -1.030 0.923", "Ge -2.250 1.049 2.097", "O 2.138 1.182 -0.871", "O -0.292 -1.107 -2.612", "O -0.341 1.486 -1.563", "O 1.849 1.492 1.718", "O 2.461 -1.099 -2.065", "H 0.085 -2.559 2.452", "H 0.917 -1.216 0.523", "H -0.218 -3.410 0.124", "H -2.753 -0.791 -0.483", "H -3.359 -1.902 1.559", "H -1.261 2.022 1.418", "H -3.632 1.735 2.141", "H -1.773 0.833 3.548", "H 2.691 1.888 -1.234", "H 0.677 -1.218 -2.479", "H -0.456 -0.212 -2.238", "H 0.639 1.412 -1.279", "H -0.825 1.690 -0.749", "H 0.899 1.646 1.833", "H 1.969 1.380 0.716", "H 2.393 -0.183 -1.613", "H 2.990 -0.950 -2.863"], "saddle 1": ["Ge 2.743 0.993 -0.767", "Si 1.302 -0.887 -0.480", "Ge 1.611 -2.116 1.541", "O 0.147 0.568 0.914", "O -1.917 -0.712 1.805", "O -0.790 2.402 -0.626", "O -2.554 1.051 -2.168", "O -3.313 -1.128 -0.565", "H 3.103 1.667 0.579", "H 2.106 2.095 -1.649", "H 4.087 0.619 -1.448", "H -0.051 -0.843 -1.085", "H 1.964 -1.856 -1.461", "H 2.048 -1.212 2.718", "H 2.691 -3.222 1.409", "H 0.316 -2.832 1.998", "H 0.691 0.927 1.629", "H -1.084 -0.209 1.489", "H -1.579 -1.565 2.118", "H -0.392 1.696 0.005", "H -0.042 2.696 -1.167", "H -3.300 1.649 -2.320", "H -1.910 1.577 -1.619", "H -3.055 -0.364 -1.128", "H -2.821 -0.992 0.279"], "intermediate 1": ["Ge 2.030 1.152 -0.585", "Si 1.033 -0.667 0.605", "Ge 2.420 -2.293 -1.002", "O -0.018 0.307 1.726", "O -2.497 -0.721 2.082", "O -1.292 2.360 0.503", "O -1.688 1.029 -1.860", "O -3.229 -0.988 -0.626", "H 1.511 1.174 -2.046", "H 3.569 1.002 -0.683", "H 1.765 2.574 -0.014", "H 1.801 -1.310 1.708", "H -0.168 -1.314 0.022", "H 2.322 -2.165 -2.576", "H 2.053 -3.827 -0.853", "H 3.991 -2.390 -0.850", "H 0.441 0.658 2.505", "H -3.035 -0.037 2.507", "H -1.585 -0.330 2.022", "H -0.812 1.640 0.993", "H -0.628 3.056 0.381", "H -0.808 0.746 -2.151", "H -1.518 1.561 -1.042", "H -2.674 -0.323 -1.089", "H -2.985 -0.894 0.322"], "held point 1": ["Ge 2.076 0.932 -0.380", "Si 0.830 -0.487 1.091", "Ge 2.860 -2.647 -1.452", "O -0.219 0.462 2.030", "O -2.895 -0.332 2.161", "O -1.363 2.485 0.415", "O -1.562 0.876 -1.819", "O -3.178 -1.053 -0.558", "H 1.700 0.683 -1.856", "H 3.598 0.753 -0.226", "H 1.747 2.412 -0.065", "H 1.702 -1.250 2.015", "H -0.092 -1.385 0.366", "H 1.985 -2.539 -2.796", "H 3.359 -4.143 -1.776", "H 4.149 -1.958 -2.120", "H 0.149 0.913 2.808", "H -3.430 0.455 2.347", "H -1.966 -0.018 2.196", "H -0.986 1.846 1.057", "H -0.665 3.147 0.294", "H -0.667 0.576 -2.039", "H -1.442 1.492 -1.055", "H -2.594 -0.416 -1.027", "H -3.097 -0.804 0.389"], "intermediate 2": ["Ge 0.895 1.538 2.308", "Si -0.642 -0.244 2.746", "Ge -1.620 1.628 -0.929", "O -0.357 -2.531 -0.331", "O 1.616 0.141 -2.313", "O 2.181 -1.498 -0.156", "O -1.530 -0.669 1.405", "O -0.657 -1.363 -2.863", "H 1.793 1.244 1.089", "H 0.170 2.876 2.053", "H 1.814 1.732 3.536", "H -1.544 0.158 3.860", "H 0.094 -1.460 3.174", "H -2.057 1.156 -2.399", "H -0.156 2.106 -1.379", "H -2.275 3.080 -1.051", "H -0.832 -1.933 0.288", "H 1.881 -0.382 -1.517", "H -0.549 -2.163 -1.226", "H 1.121 0.902 -1.956", "H 2.211 -0.939 0.635", "H -1.664 0.062 0.717", "H -1.352 -0.687 -2.780", "H 1.281 -1.914 -0.142", "H 0.177 -0.841 -2.769"], "saddle 2": ["Ge 1.530 -3.042 -1.798", "Si 0.851 -0.773 -2.141", "Ge 1.088 2.640 0.212", "O -2.454 0.065 -0.356", "O 0.193 -0.149 -0.773", "O -0.712 0.250 3.373", "O -2.298 1.882 1.701", "O 0.361 -1.565 1.524", "H 2.659 -3.149 -0.749", "H 2.053 -3.688 -3.103", "H 0.356 -3.913 -1.295", "H 2.038 0.029 -2.558", "H -0.116 -0.737 -3.277", "H 2.142 2.723 1.379", "H -0.053 3.547 0.824", "H 1.716 3.671 -0.801", "H -1.645 2.535 1.396", "H 0.575 0.983 -0.398", "H -2.856 0.429 -1.158", "H -1.275 0.834 2.819", "H -0.338 -0.401 2.737", "H -2.396 1.262 0.935", "H 0.296 -1.071 0.664", "H -1.487 -0.035 -0.573", "H -0.230 -2.325 1.416"], "the products' complex": ["Ge 2.524 -1.384 -0.981", "Si 0.208 -1.394 -1.624", "Ge 1.169 2.686 -0.207", "O -2.328 1.152 -0.428", "O -0.774 -0.964 -0.420", "O 0.122 -0.700 2.042", "O -1.826 1.323 2.336", "O -2.667 -2.578 0.510", "H 3.439 -1.936 -2.105", "H 2.790 -2.265 0.265", "H 3.062 0.025 -0.636", "H 0.089 -0.503 -2.820", "H -0.071 -2.778 -2.127", "H 2.512 3.344 -0.575", "H 1.365 1.776 1.014", "H 0.141 3.783 0.127", "H -1.124 0.635 2.353", "H 0.665 1.860 -1.401", "H -1.715 0.356 -0.489", "H 0.979 -0.253 1.985", "H -0.171 -0.815 1.086", "H -2.068 1.364 1.384", "H -2.506 -2.609 1.464", "H -1.869 1.859 -0.906", "H -1.944 -1.984 0.153"], "saddle 3": ["Ge 1.435 1.286 0.127", "Si 0.046 0.639 -1.699", "Ge 0.689 2.196 -3.449", "O 0.301 -0.469 3.570", "O -2.252 -2.383 -1.544", "O -1.805 0.225 2.020", "O -0.788 -0.991 0.063", "O 1.205 -2.522 1.930", "H 0.607 1.931 1.259", "H 2.206 0.092 0.727", "H 2.491 2.335 -0.305", "H 0.366 -0.666 -2.323", "H -1.400 0.923 -1.554", "H 0.492 3.683 -3.045", "H -0.096 2.031 -4.782", "H 2.188 2.083 -3.844", "H 0.954 0.243 3.487", "H -2.862 -2.891 -0.990", "H -1.672 -1.854 -0.885", "H -1.750 1.170 1.817", "H -0.485 -0.152 3.044", "H -0.077 -1.523 0.457", "H -1.397 -0.263 1.180", "H 0.710 -3.311 2.196", "H 0.893 -1.813 2.544"]}, "run_times": ["search by a learned potential (OrbMol-v2) plus a model of solvation (25 atoms): 748 s on 32 vCPUs (AMD EPYC).", "convergence of saddles, with the descents to their ends, by B3LYP-D4 in C-PCM water, in PySCF, 4 runs (25 atoms): 332 to 937 s each on 8 vCPUs (AMD EPYC, Intel Xeon).", "relaxation of the lowest candidates by B3LYP-D4 in C-PCM water, in PySCF, 4 runs (25 atoms): 380 to 634 s each on 8 vCPUs (AMD EPYC, Intel Xeon).", "vibrations by B3LYP-D4 in C-PCM water, in PySCF, 8 runs (25 atoms): 665 to 1,392 s each on 16 vCPUs (AMD EPYC, Intel Xeon).", "search by a learned potential (OrbMol-v2) plus a model of solvation, 2 runs (11 to 14 atoms): 15 to 384 s each on 16 vCPUs (AMD EPYC, Intel Xeon).", "relaxation of the lowest candidates by B3LYP-D4 in C-PCM water, in PySCF, 5 runs (3 to 14 atoms): 17 to 130 s each on 4 vCPUs (AMD EPYC).", "vibrations by B3LYP-D4 in C-PCM water, in PySCF, 5 runs (3 to 14 atoms): 7 to 258 s each on 4 vCPUs (AMD EPYC, Intel Xeon).", "search by a learned potential (OrbMol-v2) plus a model of solvation, with no result as it stopped with an error: 64 s on 16 vCPUs (AMD EPYC).", "search by a learned potential (OrbMol-v2) plus a model of solvation, 3 runs (3 to 9 atoms): 10 to 30 s each on 4 vCPUs (AMD EPYC).", "def2-TZVPD single points in PySCF, in four functionals in SMD water, and in ωB97M-V also in C-PCM and a vacuum, 13 runs (3 to 25 atoms): 18 to 777 s each on 4 vCPUs (AMD EPYC, Intel Xeon)."]}